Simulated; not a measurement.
{"formula": "PbCoPaO5", "space_group": "C2/c", "property": "altermagnetism and spin splitting", "method": {"name": "r²SCAN+U (U = 2.3 eV on Co)", "program": "dft", "known_error": "Its classing of a given order agreed with a second analysis for all 137 antiferromagnets in our tests, so it is as sure as the calculated order and structure."}, "notes": ["The values leave out spin–orbit coupling.", "The remaining notes are on the crystal's structure and ground state.", "Few compounds of Pa have been made, so a missing competing phase is likelier than usual.", "In our tests on oxides, the gap in r²SCAN with a U missed measured ones by 0.5 eV on average, and was about as often too wide as too narrow.", "r²SCAN+U can choose the wrong magnetic order, or give one to a crystal that really has none."], "structure": {"cell": {"a": 7.048, "b": 9.811, "c": 7.949, "beta": 112.66}, "sites": [["Pb", "4e", 0, 0.3364, 0.25], ["Co", "4e", 0, 0.6809, 0.25], ["Pa", "4a", 0, 0, 0], ["O", "4e", 0, 0.0847, 0.25], ["O", "8f", 0.1032, 0.2018, 0.6201], ["O", "8f", 0.1788, 0.4428, 0.9124]], "relaxed_in": "r²SCAN+U (U = 2.3 eV on Co)", "starting_structure": "a calculated one from the Alexandria database"}, "values": {"is_altermagnet": false, "largest_spin_moment_within_a_sphere_μB": 2.86}, "ground_state": {"method": "r²SCAN+U", "program": "dft", "energy_above_hull_meV_per_atom": 145, "magnetic_order": "antiferromagnetic"}, "notes_on_the_results": {"notes": ["In the calculated order, spins are opposed in all of the Co–Co pairs at 4.39 Å and in all at 5.33 Å. The real crystal's pattern can be another.", "It isn't an altermagnet, since an inversion takes one spin's atoms to the other's, which makes the two spins' bands the same at every k-point. None of the orders that were searched is one."]}}